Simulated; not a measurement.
{"series": "the passivants of one O vacancy (at O212, a vacancy of O) in a stack of monoclinic HfO₂(001) on amorphous SiO₂, by the passivant", "what_changes": "the passivant", "about": "These values are gathered from the members' own records, and the series may have further members that aren't given here. A pair of members is compared in the methods that have both. The methods disagree on it if two put it in opposite orders, each by more than any stated margin, and it's otherwise too close to tell if one is within that margin. Signs are counted likewise. A percentage is null where the mean size is within the margin. Agreement between methods doesn't show that they're right.", "quantities": [{"quantity": "the binding energy against the free atoms or radicals, in eV, with the Fermi level at mid-gap in monoclinic HfO₂", "methods_and_checks": ["Plane-wave PAW DFT, with waves that fade out about a cutoff of 510 eV and end at 561, the one k-point (¼, ¼, ¼) and 0.01 eV of Gaussian smearing. The meta-GGA r²SCAN and the screened hybrid HSE06 each relaxed all the atoms, at a fixed lattice. The learned potential PET-MAD proposed the forms. Each defect is in its lowest held charge, and a group such as OH is whole unless a note says otherwise. A layer's band edges are calculated apart, in the same functional on a k-mesh, and lined up by the potential at its inner atoms. They are the bulk material's, and lack a thin layer's confinement, though a monolayer's are those of the lone sheet. A crystal's have r²SCAN's shift from spin–orbit coupling, which nothing else has, and a glass's lie in the tails of its bands. Against 10 measured activation energies of H₂'s reaction with dangling bonds and of the H's loss, with zero-point terms, HSE06 was 0.35 eV off on average (16% of their size). That missed our marks, but beat predicting no change between like cases. The others' mean misses were: HISS 0.36 eV (17%), r²SCAN 0.39 eV (18%). At the Si and Ge of a channel, its barriers counted from H₂ in the gas were on average 0.33 eV too low (21%), and its energies to free an H atom 0.48 eV too high (18%). Some of the measured barriers count from H₂ dissolved in the oxide, which could move that first error by 0.1 eV (6%) either way. Those are all in Si, SiGe, SiC or SiO₂, and no other material's, passivant's or step's energy was checked. r²SCAN's anharmonic X–H stretches were on average 2.6% from 12 measured ones, some of them on free surfaces. That failed our check, as it did no better between like cases than predicting no change. Against 10 measured levels of dangling bonds at Si and SiC under SiO₂, HSE06 was 0.58 eV off on average (28% of the gap). That failed our check, as it did no better between like cases than predicting no change. On Si its +1/0 levels were on average 0.31 eV too low (28%), and its 0/−1 levels 0.13 eV too high (12%). On SiC those of a C adatom over a second-layer C, which may not be the measured centre, were 2.01 eV too high (62%). Against 46 measured levels of main-group defects in bulk crystals, placed in the middle of such stacks' channels, HSE06 gave a value for 43, and was 0.13 eV off on average (7% of the gap). That missed our marks, but beat predicting no change between like cases. Against 24 measured levels of transition metals placed likewise, HSE06 was 0.18 eV off on average (13% of the gap). That passed our check. Against 9 measured levels in insulators, which are less surely assigned, HSE06 gave a value for 7, and was 0.54 eV off on average (8% of the insulator's calculated gap), mostly too low. That missed our marks, but beat predicting no change between like cases. Against 36 measured valence offsets at insulators, HSE06 was 0.73 eV off on average (36% of their size), mostly too low. That missed our marks, but beat predicting no change between like cases. HSE06's isotropic hyperfine couplings were a median of 22% from 9 measured ones. That missed our marks, but beat predicting no change between like cases. For monoclinic HfO₂(001) on amorphous SiO₂, the HSE06 barrier for holes from monoclinic HfO₂ into amorphous SiO₂, as a mean over its interfaces, is 0.44 eV (43%) under the median of 2 laboratories' measurements."], "members": [{"member": "2 F", "note": "At mid-gap HSE06 has the charge +2 when bare, and 0 with the passivant. Bare: In HSE06 these atoms have left their sites in the clean stack, by up to 2.5 Å: in charge +2 and +1, Si187. The energies and levels of such a charge include that rearrangement. With the passivant: In HSE06 these atoms have left their sites in the clean stack, by up to 2.6 Å: in charge 0, Si187. The energies and levels of such a charge include that rearrangement.", "HSE06": 11.6, "HISS": 11.6, "r²SCAN": 12.47}, {"member": "2 H", "note": "At mid-gap HSE06 has the charge +2 when bare, and +2 with the passivant. In HSE06's charge +4 the passivant has left the vacancy's neighbours, and bonds only to O207 and O143. That charge's energies and levels are those of the open vacancy with the passivant beside it. In HSE06's charge +3 the passivant has left the vacancy's neighbours, and bonds only to O239 and O203. That charge's energies and levels are those of the open vacancy with the passivant beside it. Bare: In HSE06 these atoms have left their sites in the clean stack, by up to 2.5 Å: in charge +2 and +1, Si187. The energies and levels of such a charge include that rearrangement. With the passivant: In r²SCAN charge +4 lies 0.45 eV lower, by its relaxation alone, once the defect has moved to a site nearby, which isn't counted here. With the passivant: In r²SCAN charge +2 lies 1.22 eV lower, by its relaxation alone, once the defect has moved to a site nearby, which isn't counted here. With the passivant: In HSE06 these atoms have left their sites in the clean stack, by up to 2.5 Å: in charge +4, +3 and 0, Si187. The energies and levels of such a charge include that rearrangement.", "HSE06": 5.89, "HISS": 6.08, "r²SCAN": 6.19}, {"member": "F", "note": "At mid-gap HSE06 has the charge +2 when bare, and +1 with the passivant. Bare: In HSE06 these atoms have left their sites in the clean stack, by up to 2.5 Å: in charge +2 and +1, Si187. The energies and levels of such a charge include that rearrangement. With the passivant: In HSE06 these atoms have left their sites in the clean stack, by up to 2.5 Å: in charge −1, −2 and −3, Si159 and O239. The energies and levels of such a charge include that rearrangement.", "HSE06": 5.95, "HISS": 6.01, "r²SCAN": 6.4}, {"member": "H", "note": "At mid-gap HSE06 has the charge +2 when bare, and +1 with the passivant. In HSE06's charge +3 the passivant has left the vacancy's neighbours, and bonds only to O143. That charge's energies and levels are those of the open vacancy with the passivant beside it. In HSE06's charge +2 the passivant has left the vacancy's neighbours, and bonds only to O203. That charge's energies and levels are those of the open vacancy with the passivant beside it. Bare: In HSE06 these atoms have left their sites in the clean stack, by up to 2.5 Å: in charge +2 and +1, Si187. The energies and levels of such a charge include that rearrangement. With the passivant: In HSE06 these atoms have left their sites in the clean stack, by up to 2.5 Å: in charge +3 and +2, Si187. The energies and levels of such a charge include that rearrangement.", "HSE06": 3.06, "HISS": 2.97, "r²SCAN": 3.34}, {"member": "N", "note": "At mid-gap HSE06 has the charge +2 when bare, and −1 with the passivant. In HSE06's charge +4 the passivated vacancy has moved or spread, by the test that the bare one has. Such a charge's energies and levels include that rearrangement. Bare: In HSE06 these atoms have left their sites in the clean stack, by up to 2.5 Å: in charge +2 and +1, Si187. The energies and levels of such a charge include that rearrangement. With the passivant: In HSE06's charge +3, +2 and +1 the stack's own anions have bonded to each other (O216–O239), which takes two holes. A level that makes such a bond may be the stack's own, and the search reaches it beside only some defects. ", "HSE06": 5.69, "HISS": 5.14, "r²SCAN": 6.38}], "agreement": {"margin": 0.05, "all methods": {"on_each_member's_sign": {"agree": 5, "disagree": 0}, "on_each_pair's_order": {"agree": 7, "disagree": 2, "too_close_to_tell": 1}}, "HISS against HSE06": {"on_each_member's_sign": {"agree": 5, "disagree": 0}, "on_each_pair's_order": {"agree": 9, "disagree": 1}, "mean_difference": -0.078, "mean_absolute_difference_as_percent_of_the_mean_size": 2.8, "mean_absolute_difference_in_changes_between_members_as_percent_of_their_mean_size": 9.4}, "r²SCAN against HSE06": {"on_each_member's_sign": {"agree": 5, "disagree": 0}, "on_each_pair's_order": {"agree": 8, "disagree": 1, "too_close_to_tell": 1}, "mean_difference": 0.518, "mean_absolute_difference_as_percent_of_the_mean_size": 8.0, "mean_absolute_difference_in_changes_between_members_as_percent_of_their_mean_size": 9.1}}}, {"quantity": "the energy that passivation takes up, in eV, with atoms exchanged with their elements and the Fermi level at mid-gap in monoclinic HfO₂", "methods_and_checks": ["Plane-wave PAW DFT, with waves that fade out about a cutoff of 510 eV and end at 561, the one k-point (¼, ¼, ¼) and 0.01 eV of Gaussian smearing. The meta-GGA r²SCAN and the screened hybrid HSE06 each relaxed all the atoms, at a fixed lattice. The learned potential PET-MAD proposed the forms. Each defect is in its lowest held charge, and a group such as OH is whole unless a note says otherwise. A layer's band edges are calculated apart, in the same functional on a k-mesh, and lined up by the potential at its inner atoms. They are the bulk material's, and lack a thin layer's confinement, though a monolayer's are those of the lone sheet. A crystal's have r²SCAN's shift from spin–orbit coupling, which nothing else has, and a glass's lie in the tails of its bands. Against 10 measured activation energies of H₂'s reaction with dangling bonds and of the H's loss, with zero-point terms, HSE06 was 0.35 eV off on average (16% of their size). That missed our marks, but beat predicting no change between like cases. The others' mean misses were: HISS 0.36 eV (17%), r²SCAN 0.39 eV (18%). At the Si and Ge of a channel, its barriers counted from H₂ in the gas were on average 0.33 eV too low (21%), and its energies to free an H atom 0.48 eV too high (18%). Some of the measured barriers count from H₂ dissolved in the oxide, which could move that first error by 0.1 eV (6%) either way. Those are all in Si, SiGe, SiC or SiO₂, and no other material's, passivant's or step's energy was checked. r²SCAN's anharmonic X–H stretches were on average 2.6% from 12 measured ones, some of them on free surfaces. That failed our check, as it did no better between like cases than predicting no change. Against 10 measured levels of dangling bonds at Si and SiC under SiO₂, HSE06 was 0.58 eV off on average (28% of the gap). That failed our check, as it did no better between like cases than predicting no change. On Si its +1/0 levels were on average 0.31 eV too low (28%), and its 0/−1 levels 0.13 eV too high (12%). On SiC those of a C adatom over a second-layer C, which may not be the measured centre, were 2.01 eV too high (62%). Against 46 measured levels of main-group defects in bulk crystals, placed in the middle of such stacks' channels, HSE06 gave a value for 43, and was 0.13 eV off on average (7% of the gap). That missed our marks, but beat predicting no change between like cases. Against 24 measured levels of transition metals placed likewise, HSE06 was 0.18 eV off on average (13% of the gap). That passed our check. Against 9 measured levels in insulators, which are less surely assigned, HSE06 gave a value for 7, and was 0.54 eV off on average (8% of the insulator's calculated gap), mostly too low. That missed our marks, but beat predicting no change between like cases. Against 36 measured valence offsets at insulators, HSE06 was 0.73 eV off on average (36% of their size), mostly too low. That missed our marks, but beat predicting no change between like cases. HSE06's isotropic hyperfine couplings were a median of 22% from 9 measured ones. That missed our marks, but beat predicting no change between like cases. For monoclinic HfO₂(001) on amorphous SiO₂, the HSE06 barrier for holes from monoclinic HfO₂ into amorphous SiO₂, as a mean over its interfaces, is 0.44 eV (43%) under the median of 2 laboratories' measurements."], "members": [{"member": "2 F", "note": "At mid-gap HSE06 has the charge +2 when bare, and 0 with the passivant. Bare: In HSE06 these atoms have left their sites in the clean stack, by up to 2.5 Å: in charge +2 and +1, Si187. The energies and levels of such a charge include that rearrangement. With the passivant: In HSE06 these atoms have left their sites in the clean stack, by up to 2.6 Å: in charge 0, Si187. The energies and levels of such a charge include that rearrangement.", "HSE06": -10.05, "HISS": -10.3, "r²SCAN": -10.76}, {"member": "2 H", "note": "At mid-gap HSE06 has the charge +2 when bare, and +2 with the passivant. In HSE06's charge +4 the passivant has left the vacancy's neighbours, and bonds only to O207 and O143. That charge's energies and levels are those of the open vacancy with the passivant beside it. In HSE06's charge +3 the passivant has left the vacancy's neighbours, and bonds only to O239 and O203. That charge's energies and levels are those of the open vacancy with the passivant beside it. Bare: In HSE06 these atoms have left their sites in the clean stack, by up to 2.5 Å: in charge +2 and +1, Si187. The energies and levels of such a charge include that rearrangement. With the passivant: In r²SCAN charge +4 lies 0.45 eV lower, by its relaxation alone, once the defect has moved to a site nearby, which isn't counted here. With the passivant: In r²SCAN charge +2 lies 1.22 eV lower, by its relaxation alone, once the defect has moved to a site nearby, which isn't counted here. With the passivant: In HSE06 these atoms have left their sites in the clean stack, by up to 2.5 Å: in charge +4, +3 and 0, Si187. The energies and levels of such a charge include that rearrangement.", "HISS": -1.56, "r²SCAN": -1.52}, {"member": "F", "note": "At mid-gap HSE06 has the charge +2 when bare, and +1 with the passivant. Bare: In HSE06 these atoms have left their sites in the clean stack, by up to 2.5 Å: in charge +2 and +1, Si187. The energies and levels of such a charge include that rearrangement. With the passivant: In HSE06 these atoms have left their sites in the clean stack, by up to 2.5 Å: in charge −1, −2 and −3, Si159 and O239. The energies and levels of such a charge include that rearrangement.", "HSE06": -5.18, "HISS": -5.37, "r²SCAN": -5.55}, {"member": "H", "note": "At mid-gap HSE06 has the charge +2 when bare, and +1 with the passivant. In HSE06's charge +3 the passivant has left the vacancy's neighbours, and bonds only to O143. That charge's energies and levels are those of the open vacancy with the passivant beside it. In HSE06's charge +2 the passivant has left the vacancy's neighbours, and bonds only to O203. That charge's energies and levels are those of the open vacancy with the passivant beside it. Bare: In HSE06 these atoms have left their sites in the clean stack, by up to 2.5 Å: in charge +2 and +1, Si187. The energies and levels of such a charge include that rearrangement. With the passivant: In HSE06 these atoms have left their sites in the clean stack, by up to 2.5 Å: in charge +3 and +2, Si187. The energies and levels of such a charge include that rearrangement."}, {"member": "N", "note": "At mid-gap HSE06 has the charge +2 when bare, and −1 with the passivant. In HSE06's charge +4 the passivated vacancy has moved or spread, by the test that the bare one has. Such a charge's energies and levels include that rearrangement. Bare: In HSE06 these atoms have left their sites in the clean stack, by up to 2.5 Å: in charge +2 and +1, Si187. The energies and levels of such a charge include that rearrangement. With the passivant: In HSE06's charge +3, +2 and +1 the stack's own anions have bonded to each other (O216–O239), which takes two holes. A level that makes such a bond may be the stack's own, and the search reaches it beside only some defects. ", "r²SCAN": -1.59}]}, {"quantity": "the level +4/+3 with the passivant, in eV over the valence edge of monoclinic HfO₂", "methods_and_checks": ["Plane-wave PAW DFT, with waves that fade out about a cutoff of 510 eV and end at 561, the one k-point (¼, ¼, ¼) and 0.01 eV of Gaussian smearing. The meta-GGA r²SCAN and the screened hybrid HSE06 each relaxed all the atoms, at a fixed lattice. The learned potential PET-MAD proposed the forms. Each defect is in its lowest held charge, and a group such as OH is whole unless a note says otherwise. A layer's band edges are calculated apart, in the same functional on a k-mesh, and lined up by the potential at its inner atoms. They are the bulk material's, and lack a thin layer's confinement, though a monolayer's are those of the lone sheet. A crystal's have r²SCAN's shift from spin–orbit coupling, which nothing else has, and a glass's lie in the tails of its bands. Against 10 measured activation energies of H₂'s reaction with dangling bonds and of the H's loss, with zero-point terms, HSE06 was 0.35 eV off on average (16% of their size). That missed our marks, but beat predicting no change between like cases. The others' mean misses were: HISS 0.36 eV (17%), r²SCAN 0.39 eV (18%). At the Si and Ge of a channel, its barriers counted from H₂ in the gas were on average 0.33 eV too low (21%), and its energies to free an H atom 0.48 eV too high (18%). Some of the measured barriers count from H₂ dissolved in the oxide, which could move that first error by 0.1 eV (6%) either way. Those are all in Si, SiGe, SiC or SiO₂, and no other material's, passivant's or step's energy was checked. r²SCAN's anharmonic X–H stretches were on average 2.6% from 12 measured ones, some of them on free surfaces. That failed our check, as it did no better between like cases than predicting no change. Against 10 measured levels of dangling bonds at Si and SiC under SiO₂, HSE06 was 0.58 eV off on average (28% of the gap). That failed our check, as it did no better between like cases than predicting no change. On Si its +1/0 levels were on average 0.31 eV too low (28%), and its 0/−1 levels 0.13 eV too high (12%). On SiC those of a C adatom over a second-layer C, which may not be the measured centre, were 2.01 eV too high (62%). Against 46 measured levels of main-group defects in bulk crystals, placed in the middle of such stacks' channels, HSE06 gave a value for 43, and was 0.13 eV off on average (7% of the gap). That missed our marks, but beat predicting no change between like cases. Against 24 measured levels of transition metals placed likewise, HSE06 was 0.18 eV off on average (13% of the gap). That passed our check. Against 9 measured levels in insulators, which are less surely assigned, HSE06 gave a value for 7, and was 0.54 eV off on average (8% of the insulator's calculated gap), mostly too low. That missed our marks, but beat predicting no change between like cases. Against 36 measured valence offsets at insulators, HSE06 was 0.73 eV off on average (36% of their size), mostly too low. That missed our marks, but beat predicting no change between like cases. HSE06's isotropic hyperfine couplings were a median of 22% from 9 measured ones. That missed our marks, but beat predicting no change between like cases. For monoclinic HfO₂(001) on amorphous SiO₂, the HSE06 barrier for holes from monoclinic HfO₂ into amorphous SiO₂, as a mean over its interfaces, is 0.44 eV (43%) under the median of 2 laboratories' measurements."], "members": [{"member": "2 H", "note": "In HSE06 these two charges are never the lowest together. In HSE06's charge +4 the passivant has left the vacancy's neighbours, and bonds only to O207 and O143. That charge's energies and levels are those of the open vacancy with the passivant beside it. In HSE06's charge +3 the passivant has left the vacancy's neighbours, and bonds only to O239 and O203. That charge's energies and levels are those of the open vacancy with the passivant beside it. Bare: In HSE06 these atoms have left their sites in the clean stack, by up to 2.5 Å: in charge +2 and +1, Si187. The energies and levels of such a charge include that rearrangement. With the passivant: In r²SCAN charge +4 lies 0.45 eV lower, by its relaxation alone, once the defect has moved to a site nearby, which isn't counted here. With the passivant: In r²SCAN charge +2 lies 1.22 eV lower, by its relaxation alone, once the defect has moved to a site nearby, which isn't counted here. With the passivant: In HSE06 these atoms have left their sites in the clean stack, by up to 2.5 Å: in charge +4, +3 and 0, Si187. The energies and levels of such a charge include that rearrangement.", "HSE06": 2.81, "HISS": 3.43, "TASK": 2.32, "r²SCAN": 2.1}, {"member": "N", "note": "In HSE06's charge +4 the passivated vacancy has moved or spread, by the test that the bare one has. Such a charge's energies and levels include that rearrangement. Bare: In HSE06 these atoms have left their sites in the clean stack, by up to 2.5 Å: in charge +2 and +1, Si187. The energies and levels of such a charge include that rearrangement. With the passivant: In HSE06's charge +3, +2 and +1 the stack's own anions have bonded to each other (O216–O239), which takes two holes. A level that makes such a bond may be the stack's own, and the search reaches it beside only some defects. ", "HSE06": -0.14, "HISS": 0.26, "TASK": -0.62}], "agreement": {"margin": 0.05, "HISS against HSE06": {"on_each_member's_sign": {"agree": 1, "disagree": 1}, "on_each_pair's_order": {"agree": 1, "disagree": 0}, "mean_difference": 0.51, "mean_absolute_difference_as_percent_of_the_mean_size": 34.6, "mean_absolute_difference_in_changes_between_members_as_percent_of_their_mean_size": 7.5}, "TASK against HSE06": {"on_each_member's_sign": {"agree": 2, "disagree": 0}, "on_each_pair's_order": {"agree": 1, "disagree": 0}, "mean_difference": -0.485, "mean_absolute_difference_as_percent_of_the_mean_size": 32.9, "mean_absolute_difference_in_changes_between_members_as_percent_of_their_mean_size": 0.3}}}, {"quantity": "the level +3/+2 with the passivant, in eV over the valence edge of monoclinic HfO₂", "methods_and_checks": ["Plane-wave PAW DFT, with waves that fade out about a cutoff of 510 eV and end at 561, the one k-point (¼, ¼, ¼) and 0.01 eV of Gaussian smearing. The meta-GGA r²SCAN and the screened hybrid HSE06 each relaxed all the atoms, at a fixed lattice. The learned potential PET-MAD proposed the forms. Each defect is in its lowest held charge, and a group such as OH is whole unless a note says otherwise. A layer's band edges are calculated apart, in the same functional on a k-mesh, and lined up by the potential at its inner atoms. They are the bulk material's, and lack a thin layer's confinement, though a monolayer's are those of the lone sheet. A crystal's have r²SCAN's shift from spin–orbit coupling, which nothing else has, and a glass's lie in the tails of its bands. Against 10 measured activation energies of H₂'s reaction with dangling bonds and of the H's loss, with zero-point terms, HSE06 was 0.35 eV off on average (16% of their size). That missed our marks, but beat predicting no change between like cases. The others' mean misses were: HISS 0.36 eV (17%), r²SCAN 0.39 eV (18%). At the Si and Ge of a channel, its barriers counted from H₂ in the gas were on average 0.33 eV too low (21%), and its energies to free an H atom 0.48 eV too high (18%). Some of the measured barriers count from H₂ dissolved in the oxide, which could move that first error by 0.1 eV (6%) either way. Those are all in Si, SiGe, SiC or SiO₂, and no other material's, passivant's or step's energy was checked. r²SCAN's anharmonic X–H stretches were on average 2.6% from 12 measured ones, some of them on free surfaces. That failed our check, as it did no better between like cases than predicting no change. Against 10 measured levels of dangling bonds at Si and SiC under SiO₂, HSE06 was 0.58 eV off on average (28% of the gap). That failed our check, as it did no better between like cases than predicting no change. On Si its +1/0 levels were on average 0.31 eV too low (28%), and its 0/−1 levels 0.13 eV too high (12%). On SiC those of a C adatom over a second-layer C, which may not be the measured centre, were 2.01 eV too high (62%). Against 46 measured levels of main-group defects in bulk crystals, placed in the middle of such stacks' channels, HSE06 gave a value for 43, and was 0.13 eV off on average (7% of the gap). That missed our marks, but beat predicting no change between like cases. Against 24 measured levels of transition metals placed likewise, HSE06 was 0.18 eV off on average (13% of the gap). That passed our check. Against 9 measured levels in insulators, which are less surely assigned, HSE06 gave a value for 7, and was 0.54 eV off on average (8% of the insulator's calculated gap), mostly too low. That missed our marks, but beat predicting no change between like cases. Against 36 measured valence offsets at insulators, HSE06 was 0.73 eV off on average (36% of their size), mostly too low. That missed our marks, but beat predicting no change between like cases. HSE06's isotropic hyperfine couplings were a median of 22% from 9 measured ones. That missed our marks, but beat predicting no change between like cases. For monoclinic HfO₂(001) on amorphous SiO₂, the HSE06 barrier for holes from monoclinic HfO₂ into amorphous SiO₂, as a mean over its interfaces, is 0.44 eV (43%) under the median of 2 laboratories' measurements."], "members": [{"member": "2 H", "note": "In HSE06 these two charges are never the lowest together. In HSE06's charge +4 the passivant has left the vacancy's neighbours, and bonds only to O207 and O143. That charge's energies and levels are those of the open vacancy with the passivant beside it. In HSE06's charge +3 the passivant has left the vacancy's neighbours, and bonds only to O239 and O203. That charge's energies and levels are those of the open vacancy with the passivant beside it. Bare: In HSE06 these atoms have left their sites in the clean stack, by up to 2.5 Å: in charge +2 and +1, Si187. The energies and levels of such a charge include that rearrangement. With the passivant: In r²SCAN charge +4 lies 0.45 eV lower, by its relaxation alone, once the defect has moved to a site nearby, which isn't counted here. With the passivant: In r²SCAN charge +2 lies 1.22 eV lower, by its relaxation alone, once the defect has moved to a site nearby, which isn't counted here. With the passivant: In HSE06 these atoms have left their sites in the clean stack, by up to 2.5 Å: in charge +4, +3 and 0, Si187. The energies and levels of such a charge include that rearrangement.", "HSE06": 1.54, "HISS": 1.97, "TASK": 1.25}, {"member": "H", "note": "In HSE06 these two charges are never the lowest together. In HSE06's charge +3 the passivant has left the vacancy's neighbours, and bonds only to O143. That charge's energies and levels are those of the open vacancy with the passivant beside it. In HSE06's charge +2 the passivant has left the vacancy's neighbours, and bonds only to O203. That charge's energies and levels are those of the open vacancy with the passivant beside it. Bare: In HSE06 these atoms have left their sites in the clean stack, by up to 2.5 Å: in charge +2 and +1, Si187. The energies and levels of such a charge include that rearrangement. With the passivant: In HSE06 these atoms have left their sites in the clean stack, by up to 2.5 Å: in charge +3 and +2, Si187. The energies and levels of such a charge include that rearrangement.", "HSE06": 3.02, "HISS": 3.63, "TASK": 2.6, "r²SCAN": 2.33}, {"member": "N", "note": "In HSE06's charge +4 the passivated vacancy has moved or spread, by the test that the bare one has. Such a charge's energies and levels include that rearrangement. Bare: In HSE06 these atoms have left their sites in the clean stack, by up to 2.5 Å: in charge +2 and +1, Si187. The energies and levels of such a charge include that rearrangement. With the passivant: In HSE06's charge +3, +2 and +1 the stack's own anions have bonded to each other (O216–O239), which takes two holes. A level that makes such a bond may be the stack's own, and the search reaches it beside only some defects. ", "HSE06": 0.41, "HISS": 0.76, "TASK": -0.48}]}, {"quantity": "the level +2/+1 with the passivant, in eV over the valence edge of monoclinic HfO₂", "methods_and_checks": ["Plane-wave PAW DFT, with waves that fade out about a cutoff of 510 eV and end at 561, the one k-point (¼, ¼, ¼) and 0.01 eV of Gaussian smearing. The meta-GGA r²SCAN and the screened hybrid HSE06 each relaxed all the atoms, at a fixed lattice. The learned potential PET-MAD proposed the forms. Each defect is in its lowest held charge, and a group such as OH is whole unless a note says otherwise. A layer's band edges are calculated apart, in the same functional on a k-mesh, and lined up by the potential at its inner atoms. They are the bulk material's, and lack a thin layer's confinement, though a monolayer's are those of the lone sheet. A crystal's have r²SCAN's shift from spin–orbit coupling, which nothing else has, and a glass's lie in the tails of its bands. Against 10 measured activation energies of H₂'s reaction with dangling bonds and of the H's loss, with zero-point terms, HSE06 was 0.35 eV off on average (16% of their size). That missed our marks, but beat predicting no change between like cases. The others' mean misses were: HISS 0.36 eV (17%), r²SCAN 0.39 eV (18%). At the Si and Ge of a channel, its barriers counted from H₂ in the gas were on average 0.33 eV too low (21%), and its energies to free an H atom 0.48 eV too high (18%). Some of the measured barriers count from H₂ dissolved in the oxide, which could move that first error by 0.1 eV (6%) either way. Those are all in Si, SiGe, SiC or SiO₂, and no other material's, passivant's or step's energy was checked. r²SCAN's anharmonic X–H stretches were on average 2.6% from 12 measured ones, some of them on free surfaces. That failed our check, as it did no better between like cases than predicting no change. Against 10 measured levels of dangling bonds at Si and SiC under SiO₂, HSE06 was 0.58 eV off on average (28% of the gap). That failed our check, as it did no better between like cases than predicting no change. On Si its +1/0 levels were on average 0.31 eV too low (28%), and its 0/−1 levels 0.13 eV too high (12%). On SiC those of a C adatom over a second-layer C, which may not be the measured centre, were 2.01 eV too high (62%). Against 46 measured levels of main-group defects in bulk crystals, placed in the middle of such stacks' channels, HSE06 gave a value for 43, and was 0.13 eV off on average (7% of the gap). That missed our marks, but beat predicting no change between like cases. Against 24 measured levels of transition metals placed likewise, HSE06 was 0.18 eV off on average (13% of the gap). That passed our check. Against 9 measured levels in insulators, which are less surely assigned, HSE06 gave a value for 7, and was 0.54 eV off on average (8% of the insulator's calculated gap), mostly too low. That missed our marks, but beat predicting no change between like cases. Against 36 measured valence offsets at insulators, HSE06 was 0.73 eV off on average (36% of their size), mostly too low. That missed our marks, but beat predicting no change between like cases. HSE06's isotropic hyperfine couplings were a median of 22% from 9 measured ones. That missed our marks, but beat predicting no change between like cases. For monoclinic HfO₂(001) on amorphous SiO₂, the HSE06 barrier for holes from monoclinic HfO₂ into amorphous SiO₂, as a mean over its interfaces, is 0.44 eV (43%) under the median of 2 laboratories' measurements."], "members": [{"member": "2 H", "note": "In HSE06 these two charges are never the lowest together. In HSE06's charge +4 the passivant has left the vacancy's neighbours, and bonds only to O207 and O143. That charge's energies and levels are those of the open vacancy with the passivant beside it. In HSE06's charge +3 the passivant has left the vacancy's neighbours, and bonds only to O239 and O203. That charge's energies and levels are those of the open vacancy with the passivant beside it. Bare: In HSE06 these atoms have left their sites in the clean stack, by up to 2.5 Å: in charge +2 and +1, Si187. The energies and levels of such a charge include that rearrangement. With the passivant: In r²SCAN charge +4 lies 0.45 eV lower, by its relaxation alone, once the defect has moved to a site nearby, which isn't counted here. With the passivant: In r²SCAN charge +2 lies 1.22 eV lower, by its relaxation alone, once the defect has moved to a site nearby, which isn't counted here. With the passivant: In HSE06 these atoms have left their sites in the clean stack, by up to 2.5 Å: in charge +4, +3 and 0, Si187. The energies and levels of such a charge include that rearrangement.", "HSE06": 4.21, "HISS": 4.79, "TASK": 3.79, "r²SCAN": 3.3}, {"member": "H", "note": "In HSE06 these two charges are never the lowest together. In HSE06's charge +3 the passivant has left the vacancy's neighbours, and bonds only to O143. That charge's energies and levels are those of the open vacancy with the passivant beside it. In HSE06's charge +2 the passivant has left the vacancy's neighbours, and bonds only to O203. That charge's energies and levels are those of the open vacancy with the passivant beside it. Bare: In HSE06 these atoms have left their sites in the clean stack, by up to 2.5 Å: in charge +2 and +1, Si187. The energies and levels of such a charge include that rearrangement. With the passivant: In HSE06 these atoms have left their sites in the clean stack, by up to 2.5 Å: in charge +3 and +2, Si187. The energies and levels of such a charge include that rearrangement.", "HSE06": 2.13, "HISS": 2.67, "TASK": 1.61, "r²SCAN": 1.25}, {"member": "N", "note": "In HSE06's charge +4 the passivated vacancy has moved or spread, by the test that the bare one has. Such a charge's energies and levels include that rearrangement. Bare: In HSE06 these atoms have left their sites in the clean stack, by up to 2.5 Å: in charge +2 and +1, Si187. The energies and levels of such a charge include that rearrangement. With the passivant: In HSE06's charge +3, +2 and +1 the stack's own anions have bonded to each other (O216–O239), which takes two holes. A level that makes such a bond may be the stack's own, and the search reaches it beside only some defects. ", "HSE06": 0.95, "HISS": 1.52, "TASK": 0.37, "r²SCAN": 0.3}], "agreement": {"margin": 0.05, "HISS against HSE06": {"on_each_member's_sign": {"agree": 3, "disagree": 0}, "on_each_pair's_order": {"agree": 3, "disagree": 0}, "mean_difference": 0.563, "mean_absolute_difference_as_percent_of_the_mean_size": 23.2, "mean_absolute_difference_in_changes_between_members_as_percent_of_their_mean_size": 1.2}, "TASK against HSE06": {"on_each_member's_sign": {"agree": 3, "disagree": 0}, "on_each_pair's_order": {"agree": 3, "disagree": 0}, "mean_difference": -0.507, "mean_absolute_difference_as_percent_of_the_mean_size": 20.9, "mean_absolute_difference_in_changes_between_members_as_percent_of_their_mean_size": 4.9}, "r²SCAN against HSE06": {"on_each_member's_sign": {"agree": 3, "disagree": 0}, "on_each_pair's_order": {"agree": 3, "disagree": 0}, "mean_difference": -0.813, "mean_absolute_difference_as_percent_of_the_mean_size": 33.5, "mean_absolute_difference_in_changes_between_members_as_percent_of_their_mean_size": 8.0}}}, {"quantity": "the level +2/0 with the passivant, in eV over the valence edge of monoclinic HfO₂", "methods_and_checks": ["Plane-wave PAW DFT, with waves that fade out about a cutoff of 510 eV and end at 561, the one k-point (¼, ¼, ¼) and 0.01 eV of Gaussian smearing. The meta-GGA r²SCAN and the screened hybrid HSE06 each relaxed all the atoms, at a fixed lattice. The learned potential PET-MAD proposed the forms. Each defect is in its lowest held charge, and a group such as OH is whole unless a note says otherwise. A layer's band edges are calculated apart, in the same functional on a k-mesh, and lined up by the potential at its inner atoms. They are the bulk material's, and lack a thin layer's confinement, though a monolayer's are those of the lone sheet. A crystal's have r²SCAN's shift from spin–orbit coupling, which nothing else has, and a glass's lie in the tails of its bands. Against 10 measured activation energies of H₂'s reaction with dangling bonds and of the H's loss, with zero-point terms, HSE06 was 0.35 eV off on average (16% of their size). That missed our marks, but beat predicting no change between like cases. The others' mean misses were: HISS 0.36 eV (17%), r²SCAN 0.39 eV (18%). At the Si and Ge of a channel, its barriers counted from H₂ in the gas were on average 0.33 eV too low (21%), and its energies to free an H atom 0.48 eV too high (18%). Some of the measured barriers count from H₂ dissolved in the oxide, which could move that first error by 0.1 eV (6%) either way. Those are all in Si, SiGe, SiC or SiO₂, and no other material's, passivant's or step's energy was checked. r²SCAN's anharmonic X–H stretches were on average 2.6% from 12 measured ones, some of them on free surfaces. That failed our check, as it did no better between like cases than predicting no change. Against 10 measured levels of dangling bonds at Si and SiC under SiO₂, HSE06 was 0.58 eV off on average (28% of the gap). That failed our check, as it did no better between like cases than predicting no change. On Si its +1/0 levels were on average 0.31 eV too low (28%), and its 0/−1 levels 0.13 eV too high (12%). On SiC those of a C adatom over a second-layer C, which may not be the measured centre, were 2.01 eV too high (62%). Against 46 measured levels of main-group defects in bulk crystals, placed in the middle of such stacks' channels, HSE06 gave a value for 43, and was 0.13 eV off on average (7% of the gap). That missed our marks, but beat predicting no change between like cases. Against 24 measured levels of transition metals placed likewise, HSE06 was 0.18 eV off on average (13% of the gap). That passed our check. Against 9 measured levels in insulators, which are less surely assigned, HSE06 gave a value for 7, and was 0.54 eV off on average (8% of the insulator's calculated gap), mostly too low. That missed our marks, but beat predicting no change between like cases. Against 36 measured valence offsets at insulators, HSE06 was 0.73 eV off on average (36% of their size), mostly too low. That missed our marks, but beat predicting no change between like cases. HSE06's isotropic hyperfine couplings were a median of 22% from 9 measured ones. That missed our marks, but beat predicting no change between like cases. For monoclinic HfO₂(001) on amorphous SiO₂, the HSE06 barrier for holes from monoclinic HfO₂ into amorphous SiO₂, as a mean over its interfaces, is 0.44 eV (43%) under the median of 2 laboratories' measurements."], "members": [{"member": "2 H", "note": "In HSE06's charge +4 the passivant has left the vacancy's neighbours, and bonds only to O207 and O143. That charge's energies and levels are those of the open vacancy with the passivant beside it. In HSE06's charge +3 the passivant has left the vacancy's neighbours, and bonds only to O239 and O203. That charge's energies and levels are those of the open vacancy with the passivant beside it. Bare: In HSE06 these atoms have left their sites in the clean stack, by up to 2.5 Å: in charge +2 and +1, Si187. The energies and levels of such a charge include that rearrangement. With the passivant: In r²SCAN charge +4 lies 0.45 eV lower, by its relaxation alone, once the defect has moved to a site nearby, which isn't counted here. With the passivant: In r²SCAN charge +2 lies 1.22 eV lower, by its relaxation alone, once the defect has moved to a site nearby, which isn't counted here. With the passivant: In HSE06 these atoms have left their sites in the clean stack, by up to 2.5 Å: in charge +4, +3 and 0, Si187. The energies and levels of such a charge include that rearrangement.", "HSE06": 2.96, "HISS": 3.57, "TASK": 2.22, "r²SCAN": 2.17}, {"member": "N", "note": "In HSE06's charge +4 the passivated vacancy has moved or spread, by the test that the bare one has. Such a charge's energies and levels include that rearrangement. Bare: In HSE06 these atoms have left their sites in the clean stack, by up to 2.5 Å: in charge +2 and +1, Si187. The energies and levels of such a charge include that rearrangement. With the passivant: In HSE06's charge +3, +2 and +1 the stack's own anions have bonded to each other (O216–O239), which takes two holes. A level that makes such a bond may be the stack's own, and the search reaches it beside only some defects. ", "HSE06": 1.0, "HISS": 1.46, "TASK": 0.43, "r²SCAN": 0.2}], "agreement": {"margin": 0.05, "HISS against HSE06": {"on_each_member's_sign": {"agree": 2, "disagree": 0}, "on_each_pair's_order": {"agree": 1, "disagree": 0}, "mean_difference": 0.535, "mean_absolute_difference_as_percent_of_the_mean_size": 27.0, "mean_absolute_difference_in_changes_between_members_as_percent_of_their_mean_size": 7.7}, "TASK against HSE06": {"on_each_member's_sign": {"agree": 2, "disagree": 0}, "on_each_pair's_order": {"agree": 1, "disagree": 0}, "mean_difference": -0.655, "mean_absolute_difference_as_percent_of_the_mean_size": 33.1, "mean_absolute_difference_in_changes_between_members_as_percent_of_their_mean_size": 8.7}, "r²SCAN against HSE06": {"on_each_member's_sign": {"agree": 2, "disagree": 0}, "on_each_pair's_order": {"agree": 1, "disagree": 0}, "mean_difference": -0.795, "mean_absolute_difference_as_percent_of_the_mean_size": 40.2, "mean_absolute_difference_in_changes_between_members_as_percent_of_their_mean_size": 0.5}}}, {"quantity": "the level +1/0 with the passivant, in eV over the valence edge of monoclinic HfO₂", "methods_and_checks": ["Plane-wave PAW DFT, with waves that fade out about a cutoff of 510 eV and end at 561, the one k-point (¼, ¼, ¼) and 0.01 eV of Gaussian smearing. The meta-GGA r²SCAN and the screened hybrid HSE06 each relaxed all the atoms, at a fixed lattice. The learned potential PET-MAD proposed the forms. Each defect is in its lowest held charge, and a group such as OH is whole unless a note says otherwise. A layer's band edges are calculated apart, in the same functional on a k-mesh, and lined up by the potential at its inner atoms. They are the bulk material's, and lack a thin layer's confinement, though a monolayer's are those of the lone sheet. A crystal's have r²SCAN's shift from spin–orbit coupling, which nothing else has, and a glass's lie in the tails of its bands. Against 10 measured activation energies of H₂'s reaction with dangling bonds and of the H's loss, with zero-point terms, HSE06 was 0.35 eV off on average (16% of their size). That missed our marks, but beat predicting no change between like cases. The others' mean misses were: HISS 0.36 eV (17%), r²SCAN 0.39 eV (18%). At the Si and Ge of a channel, its barriers counted from H₂ in the gas were on average 0.33 eV too low (21%), and its energies to free an H atom 0.48 eV too high (18%). Some of the measured barriers count from H₂ dissolved in the oxide, which could move that first error by 0.1 eV (6%) either way. Those are all in Si, SiGe, SiC or SiO₂, and no other material's, passivant's or step's energy was checked. r²SCAN's anharmonic X–H stretches were on average 2.6% from 12 measured ones, some of them on free surfaces. That failed our check, as it did no better between like cases than predicting no change. Against 10 measured levels of dangling bonds at Si and SiC under SiO₂, HSE06 was 0.58 eV off on average (28% of the gap). That failed our check, as it did no better between like cases than predicting no change. On Si its +1/0 levels were on average 0.31 eV too low (28%), and its 0/−1 levels 0.13 eV too high (12%). On SiC those of a C adatom over a second-layer C, which may not be the measured centre, were 2.01 eV too high (62%). Against 46 measured levels of main-group defects in bulk crystals, placed in the middle of such stacks' channels, HSE06 gave a value for 43, and was 0.13 eV off on average (7% of the gap). That missed our marks, but beat predicting no change between like cases. Against 24 measured levels of transition metals placed likewise, HSE06 was 0.18 eV off on average (13% of the gap). That passed our check. Against 9 measured levels in insulators, which are less surely assigned, HSE06 gave a value for 7, and was 0.54 eV off on average (8% of the insulator's calculated gap), mostly too low. That missed our marks, but beat predicting no change between like cases. Against 36 measured valence offsets at insulators, HSE06 was 0.73 eV off on average (36% of their size), mostly too low. That missed our marks, but beat predicting no change between like cases. HSE06's isotropic hyperfine couplings were a median of 22% from 9 measured ones. That missed our marks, but beat predicting no change between like cases. For monoclinic HfO₂(001) on amorphous SiO₂, the HSE06 barrier for holes from monoclinic HfO₂ into amorphous SiO₂, as a mean over its interfaces, is 0.44 eV (43%) under the median of 2 laboratories' measurements."], "members": [{"member": "2 H", "note": "In HSE06 these two charges are never the lowest together. In HSE06's charge +4 the passivant has left the vacancy's neighbours, and bonds only to O207 and O143. That charge's energies and levels are those of the open vacancy with the passivant beside it. In HSE06's charge +3 the passivant has left the vacancy's neighbours, and bonds only to O239 and O203. That charge's energies and levels are those of the open vacancy with the passivant beside it. Bare: In HSE06 these atoms have left their sites in the clean stack, by up to 2.5 Å: in charge +2 and +1, Si187. The energies and levels of such a charge include that rearrangement. With the passivant: In r²SCAN charge +4 lies 0.45 eV lower, by its relaxation alone, once the defect has moved to a site nearby, which isn't counted here. With the passivant: In r²SCAN charge +2 lies 1.22 eV lower, by its relaxation alone, once the defect has moved to a site nearby, which isn't counted here. With the passivant: In HSE06 these atoms have left their sites in the clean stack, by up to 2.5 Å: in charge +4, +3 and 0, Si187. The energies and levels of such a charge include that rearrangement.", "HSE06": 1.72, "HISS": 2.35, "TASK": 0.65, "r²SCAN": 1.04}, {"member": "F", "note": "In HSE06 these two charges are never the lowest together. Bare: In HSE06 these atoms have left their sites in the clean stack, by up to 2.5 Å: in charge +2 and +1, Si187. The energies and levels of such a charge include that rearrangement. With the passivant: In HSE06 these atoms have left their sites in the clean stack, by up to 2.5 Å: in charge −1, −2 and −3, Si159 and O239. The energies and levels of such a charge include that rearrangement.", "HSE06": 4.1, "HISS": 4.71, "TASK": 3.72, "r²SCAN": 3.2}, {"member": "H", "note": "In HSE06 these two charges are never the lowest together. In HSE06's charge +3 the passivant has left the vacancy's neighbours, and bonds only to O143. That charge's energies and levels are those of the open vacancy with the passivant beside it. In HSE06's charge +2 the passivant has left the vacancy's neighbours, and bonds only to O203. That charge's energies and levels are those of the open vacancy with the passivant beside it. Bare: In HSE06 these atoms have left their sites in the clean stack, by up to 2.5 Å: in charge +2 and +1, Si187. The energies and levels of such a charge include that rearrangement. With the passivant: In HSE06 these atoms have left their sites in the clean stack, by up to 2.5 Å: in charge +3 and +2, Si187. The energies and levels of such a charge include that rearrangement.", "HSE06": 4.61, "HISS": 5.19, "TASK": 4.27, "r²SCAN": 3.73}, {"member": "N", "note": "In HSE06's charge +4 the passivated vacancy has moved or spread, by the test that the bare one has. Such a charge's energies and levels include that rearrangement. Bare: In HSE06 these atoms have left their sites in the clean stack, by up to 2.5 Å: in charge +2 and +1, Si187. The energies and levels of such a charge include that rearrangement. With the passivant: In HSE06's charge +3, +2 and +1 the stack's own anions have bonded to each other (O216–O239), which takes two holes. A level that makes such a bond may be the stack's own, and the search reaches it beside only some defects. ", "HSE06": 1.04, "HISS": 1.39, "TASK": 0.48, "r²SCAN": 0.1}], "agreement": {"margin": 0.05, "HISS against HSE06": {"on_each_member's_sign": {"agree": 4, "disagree": 0}, "on_each_pair's_order": {"agree": 6, "disagree": 0}, "mean_difference": 0.543, "mean_absolute_difference_as_percent_of_the_mean_size": 18.9, "mean_absolute_difference_in_changes_between_members_as_percent_of_their_mean_size": 6.6}, "TASK against HSE06": {"on_each_member's_sign": {"agree": 4, "disagree": 0}, "on_each_pair's_order": {"agree": 6, "disagree": 0}, "mean_difference": -0.588, "mean_absolute_difference_as_percent_of_the_mean_size": 20.5, "mean_absolute_difference_in_changes_between_members_as_percent_of_their_mean_size": 18.1}, "r²SCAN against HSE06": {"on_each_member's_sign": {"agree": 4, "disagree": 0}, "on_each_pair's_order": {"agree": 6, "disagree": 0}, "mean_difference": -0.85, "mean_absolute_difference_as_percent_of_the_mean_size": 29.6, "mean_absolute_difference_in_changes_between_members_as_percent_of_their_mean_size": 6.1}}}, {"quantity": "the level +1/−1 with the passivant, in eV over the valence edge of monoclinic HfO₂", "methods_and_checks": ["Plane-wave PAW DFT, with waves that fade out about a cutoff of 510 eV and end at 561, the one k-point (¼, ¼, ¼) and 0.01 eV of Gaussian smearing. The meta-GGA r²SCAN and the screened hybrid HSE06 each relaxed all the atoms, at a fixed lattice. The learned potential PET-MAD proposed the forms. Each defect is in its lowest held charge, and a group such as OH is whole unless a note says otherwise. A layer's band edges are calculated apart, in the same functional on a k-mesh, and lined up by the potential at its inner atoms. They are the bulk material's, and lack a thin layer's confinement, though a monolayer's are those of the lone sheet. A crystal's have r²SCAN's shift from spin–orbit coupling, which nothing else has, and a glass's lie in the tails of its bands. Against 10 measured activation energies of H₂'s reaction with dangling bonds and of the H's loss, with zero-point terms, HSE06 was 0.35 eV off on average (16% of their size). That missed our marks, but beat predicting no change between like cases. The others' mean misses were: HISS 0.36 eV (17%), r²SCAN 0.39 eV (18%). At the Si and Ge of a channel, its barriers counted from H₂ in the gas were on average 0.33 eV too low (21%), and its energies to free an H atom 0.48 eV too high (18%). Some of the measured barriers count from H₂ dissolved in the oxide, which could move that first error by 0.1 eV (6%) either way. Those are all in Si, SiGe, SiC or SiO₂, and no other material's, passivant's or step's energy was checked. r²SCAN's anharmonic X–H stretches were on average 2.6% from 12 measured ones, some of them on free surfaces. That failed our check, as it did no better between like cases than predicting no change. Against 10 measured levels of dangling bonds at Si and SiC under SiO₂, HSE06 was 0.58 eV off on average (28% of the gap). That failed our check, as it did no better between like cases than predicting no change. On Si its +1/0 levels were on average 0.31 eV too low (28%), and its 0/−1 levels 0.13 eV too high (12%). On SiC those of a C adatom over a second-layer C, which may not be the measured centre, were 2.01 eV too high (62%). Against 46 measured levels of main-group defects in bulk crystals, placed in the middle of such stacks' channels, HSE06 gave a value for 43, and was 0.13 eV off on average (7% of the gap). That missed our marks, but beat predicting no change between like cases. Against 24 measured levels of transition metals placed likewise, HSE06 was 0.18 eV off on average (13% of the gap). That passed our check. Against 9 measured levels in insulators, which are less surely assigned, HSE06 gave a value for 7, and was 0.54 eV off on average (8% of the insulator's calculated gap), mostly too low. That missed our marks, but beat predicting no change between like cases. Against 36 measured valence offsets at insulators, HSE06 was 0.73 eV off on average (36% of their size), mostly too low. That missed our marks, but beat predicting no change between like cases. HSE06's isotropic hyperfine couplings were a median of 22% from 9 measured ones. That missed our marks, but beat predicting no change between like cases. For monoclinic HfO₂(001) on amorphous SiO₂, the HSE06 barrier for holes from monoclinic HfO₂ into amorphous SiO₂, as a mean over its interfaces, is 0.44 eV (43%) under the median of 2 laboratories' measurements."], "members": [{"member": "F", "note": "Bare: In HSE06 these atoms have left their sites in the clean stack, by up to 2.5 Å: in charge +2 and +1, Si187. The energies and levels of such a charge include that rearrangement. With the passivant: In HSE06 these atoms have left their sites in the clean stack, by up to 2.5 Å: in charge −1, −2 and −3, Si159 and O239. The energies and levels of such a charge include that rearrangement.", "HSE06": 3.94, "HISS": 4.61, "TASK": 3.65, "r²SCAN": 3.12}, {"member": "H", "note": "In HSE06's charge +3 the passivant has left the vacancy's neighbours, and bonds only to O143. That charge's energies and levels are those of the open vacancy with the passivant beside it. In HSE06's charge +2 the passivant has left the vacancy's neighbours, and bonds only to O203. That charge's energies and levels are those of the open vacancy with the passivant beside it. Bare: In HSE06 these atoms have left their sites in the clean stack, by up to 2.5 Å: in charge +2 and +1, Si187. The energies and levels of such a charge include that rearrangement. With the passivant: In HSE06 these atoms have left their sites in the clean stack, by up to 2.5 Å: in charge +3 and +2, Si187. The energies and levels of such a charge include that rearrangement.", "HSE06": 4.26, "HISS": 4.93, "TASK": 3.97, "r²SCAN": 3.5}], "agreement": {"margin": 0.05, "HISS against HSE06": {"on_each_member's_sign": {"agree": 2, "disagree": 0}, "on_each_pair's_order": {"agree": 1, "disagree": 0}, "mean_difference": 0.67, "mean_absolute_difference_as_percent_of_the_mean_size": 16.3, "mean_absolute_difference_in_changes_between_members_as_percent_of_their_mean_size": 0.0}, "TASK against HSE06": {"on_each_member's_sign": {"agree": 2, "disagree": 0}, "on_each_pair's_order": {"agree": 1, "disagree": 0}, "mean_difference": -0.29, "mean_absolute_difference_as_percent_of_the_mean_size": 7.1, "mean_absolute_difference_in_changes_between_members_as_percent_of_their_mean_size": 0.0}, "r²SCAN against HSE06": {"on_each_member's_sign": {"agree": 2, "disagree": 0}, "on_each_pair's_order": {"agree": 1, "disagree": 0}, "mean_absolute_difference_as_percent_of_the_mean_size": 19.3, "mean_absolute_difference_in_changes_between_members_as_percent_of_their_mean_size": 18.8}}}, {"quantity": "the level 0/−1 with the passivant, in eV over the valence edge of monoclinic HfO₂", "methods_and_checks": ["Plane-wave PAW DFT, with waves that fade out about a cutoff of 510 eV and end at 561, the one k-point (¼, ¼, ¼) and 0.01 eV of Gaussian smearing. The meta-GGA r²SCAN and the screened hybrid HSE06 each relaxed all the atoms, at a fixed lattice. The learned potential PET-MAD proposed the forms. Each defect is in its lowest held charge, and a group such as OH is whole unless a note says otherwise. A layer's band edges are calculated apart, in the same functional on a k-mesh, and lined up by the potential at its inner atoms. They are the bulk material's, and lack a thin layer's confinement, though a monolayer's are those of the lone sheet. A crystal's have r²SCAN's shift from spin–orbit coupling, which nothing else has, and a glass's lie in the tails of its bands. Against 10 measured activation energies of H₂'s reaction with dangling bonds and of the H's loss, with zero-point terms, HSE06 was 0.35 eV off on average (16% of their size). That missed our marks, but beat predicting no change between like cases. The others' mean misses were: HISS 0.36 eV (17%), r²SCAN 0.39 eV (18%). At the Si and Ge of a channel, its barriers counted from H₂ in the gas were on average 0.33 eV too low (21%), and its energies to free an H atom 0.48 eV too high (18%). Some of the measured barriers count from H₂ dissolved in the oxide, which could move that first error by 0.1 eV (6%) either way. Those are all in Si, SiGe, SiC or SiO₂, and no other material's, passivant's or step's energy was checked. r²SCAN's anharmonic X–H stretches were on average 2.6% from 12 measured ones, some of them on free surfaces. That failed our check, as it did no better between like cases than predicting no change. Against 10 measured levels of dangling bonds at Si and SiC under SiO₂, HSE06 was 0.58 eV off on average (28% of the gap). That failed our check, as it did no better between like cases than predicting no change. On Si its +1/0 levels were on average 0.31 eV too low (28%), and its 0/−1 levels 0.13 eV too high (12%). On SiC those of a C adatom over a second-layer C, which may not be the measured centre, were 2.01 eV too high (62%). Against 46 measured levels of main-group defects in bulk crystals, placed in the middle of such stacks' channels, HSE06 gave a value for 43, and was 0.13 eV off on average (7% of the gap). That missed our marks, but beat predicting no change between like cases. Against 24 measured levels of transition metals placed likewise, HSE06 was 0.18 eV off on average (13% of the gap). That passed our check. Against 9 measured levels in insulators, which are less surely assigned, HSE06 gave a value for 7, and was 0.54 eV off on average (8% of the insulator's calculated gap), mostly too low. That missed our marks, but beat predicting no change between like cases. Against 36 measured valence offsets at insulators, HSE06 was 0.73 eV off on average (36% of their size), mostly too low. That missed our marks, but beat predicting no change between like cases. HSE06's isotropic hyperfine couplings were a median of 22% from 9 measured ones. That missed our marks, but beat predicting no change between like cases. For monoclinic HfO₂(001) on amorphous SiO₂, the HSE06 barrier for holes from monoclinic HfO₂ into amorphous SiO₂, as a mean over its interfaces, is 0.44 eV (43%) under the median of 2 laboratories' measurements."], "members": [{"member": "F", "note": "In HSE06 these two charges are never the lowest together. Bare: In HSE06 these atoms have left their sites in the clean stack, by up to 2.5 Å: in charge +2 and +1, Si187. The energies and levels of such a charge include that rearrangement. With the passivant: In HSE06 these atoms have left their sites in the clean stack, by up to 2.5 Å: in charge −1, −2 and −3, Si159 and O239. The energies and levels of such a charge include that rearrangement.", "HSE06": 3.78, "HISS": 4.51, "TASK": 3.59, "r²SCAN": 3.05}, {"member": "H", "note": "In HSE06 these two charges are never the lowest together. In HSE06's charge +3 the passivant has left the vacancy's neighbours, and bonds only to O143. That charge's energies and levels are those of the open vacancy with the passivant beside it. In HSE06's charge +2 the passivant has left the vacancy's neighbours, and bonds only to O203. That charge's energies and levels are those of the open vacancy with the passivant beside it. Bare: In HSE06 these atoms have left their sites in the clean stack, by up to 2.5 Å: in charge +2 and +1, Si187. The energies and levels of such a charge include that rearrangement. With the passivant: In HSE06 these atoms have left their sites in the clean stack, by up to 2.5 Å: in charge +3 and +2, Si187. The energies and levels of such a charge include that rearrangement.", "HSE06": 3.91, "HISS": 4.66, "TASK": 3.67, "r²SCAN": 3.26}, {"member": "N", "note": "In HSE06's charge +4 the passivated vacancy has moved or spread, by the test that the bare one has. Such a charge's energies and levels include that rearrangement. Bare: In HSE06 these atoms have left their sites in the clean stack, by up to 2.5 Å: in charge +2 and +1, Si187. The energies and levels of such a charge include that rearrangement. With the passivant: In HSE06's charge +3, +2 and +1 the stack's own anions have bonded to each other (O216–O239), which takes two holes. A level that makes such a bond may be the stack's own, and the search reaches it beside only some defects. ", "HSE06": 2.14, "HISS": 2.81, "TASK": 1.52, "r²SCAN": 1.45}], "agreement": {"margin": 0.05, "HISS against HSE06": {"on_each_member's_sign": {"agree": 3, "disagree": 0}, "on_each_pair's_order": {"agree": 3, "disagree": 0}, "mean_difference": 0.717, "mean_absolute_difference_as_percent_of_the_mean_size": 21.9, "mean_absolute_difference_in_changes_between_members_as_percent_of_their_mean_size": 4.5}, "TASK against HSE06": {"on_each_member's_sign": {"agree": 3, "disagree": 0}, "on_each_pair's_order": {"agree": 3, "disagree": 0}, "mean_difference": -0.35, "mean_absolute_difference_as_percent_of_the_mean_size": 10.7, "mean_absolute_difference_in_changes_between_members_as_percent_of_their_mean_size": 24.3}, "r²SCAN against HSE06": {"on_each_member's_sign": {"agree": 3, "disagree": 0}, "on_each_pair's_order": {"agree": 3, "disagree": 0}, "mean_difference": -0.69, "mean_absolute_difference_as_percent_of_the_mean_size": 21.1, "mean_absolute_difference_in_changes_between_members_as_percent_of_their_mean_size": 4.5}}}]}